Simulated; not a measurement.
{"formula": "Ca6MoO8", "space_group": "I4/mmm", "property": "band gap", "method": {"name": "HSE06, without phonons or spin–orbit coupling", "program": "dft", "known_error": "In our one test on a magnet of a 4d or 5d metal HSE06's gap was about 2 eV wider than the measured one, and in 44 magnetic insulators of 3d metals it missed by 0.7 eV on average."}, "notes": ["Those differ slightly, which adds to the error of any difference between the runs, and can by itself fail a check.", "Whether the gap is direct is judged in the zone of the magnetic cell, which is twice as large as the crystal's primitive cell and folds its bands.", "An atomic sphere holds only a third to three quarters of a 4d or 5d ion's spin.", "The remaining notes are on the crystal's structure and ground state.", "The gap in r²SCAN+U may be too narrow, but a U on Mo or W can also open a gap in a crystal that is really a metal.", "r²SCAN+U can choose the wrong magnetic order, or give one to a crystal that really has none.", "With a U, an order of the d orbitals can distort a crystal far more than it really does."], "caution": "Some of these results are doubtful; see the notes after them.", "values": {"band_gap_eV": 1.81, "gap_type": "indirect", "least_direct_gap_eV": 1.87, "sizes_of_the_largest_moments_within_atomic_spheres_μB": {"Mo": 1.1}}, "structure": {"cell": {"a": 6.682, "c": 9.524}, "sites": [["Ca", "4c", 0, 0.5, 0], ["Ca", "8f", 0.25, 0.25, 0.25], ["Mo", "2a", 0, 0, 0], ["O", "4d", 0, 0.5, 0.25], ["O", "4e", 0, 0, 0.225], ["O", "8h", 0.2166, 0.2166, 0]], "relaxed_in": "r²SCAN+U (U = 2.7 eV on Mo)", "starting_structure": "a calculated one from the Alexandria database"}, "ground_state": {"method": "r²SCAN+U", "program": "dft", "energy_above_hull_meV_per_atom": 9, "band_gap_eV": 1.6, "magnetic_order": "antiferromagnetic"}, "notes_on_the_results": {"notes": ["HSE06 can hold up moments and open a false gap in a compound of a 4d or 5d metal that is really a metal, as many ruthenates and molybdates are.", "The remaining notes are on the crystal's structure and ground state.", "The crystal's structure is within 0.1 Å of space group Fm-3m.", "The crystal's relaxation began in space group Fm-3m with 15 atoms in the primitive cell, and didn't keep that symmetry."]}, "run_times": {"this_property": ["HSE06 single point with band energies (30 atoms, 3×3×3 k-mesh, bands at 3 k-points, spin-polarised): 76 s on 16 vCPUs (AMD EPYC).", "PBEsol+U single point, 2 runs (30 atoms, 8 k-points, spin-polarised): 12 s each on 4 vCPUs (AMD EPYC).", "PBEsol+U search for the lowest filling of the orbitals (30 atoms, 8 k-points, spin-polarised, light settings): 68 s on 4 vCPUs (AMD EPYC).", "HSE06 single point with band energies (30 atoms, 3×3×3 k-mesh, bands at 3 k-points, spin-polarised): 3.5 min on 32 vCPUs (AMD EPYC).", "Together these used 2.3 vCPU-hours."]}}